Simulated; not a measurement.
{"formula": "CaMgZn2Al", "space_group": "I-4m2", "property": "relaxed structure and formation energy", "method": {"name": "r²SCAN", "program": "dft", "known_error": "On alloys and other crystals with few anions or none in our tests, it missed measured formation enthalpies by 0.05 eV per atom and volumes by 1.5% on average. Its competing phases and elements may have used any of our builds. Put on one zero, their energies agreed within 0.13 meV per atom in nine of ten, but about one magnetic run in fifty ended in another state."}, "notes": ["A learned potential took the relaxation's first steps, and DFT finished it. No distortion of lower symmetry was looked for, except any that an order of spins or orbitals brings, so the crystal may be unstable against one.", "The hull is built from a list of measured and predicted phases of these elements, in the same method. Most of those were relaxed by a learned potential and then loosely by DFT, which in a few left the potential's cell as it was.", "The states at the Fermi level are averaged over about 0.1 eV.", "Our list of phases has no other structure of this formula, so none was compared."], "structure": {"cell": {"a": 4.254, "c": 11.371}, "sites": [["Ca", "2a", 0, 0, 0], ["Mg", "2c", 0, 0.5, 0.25], ["Zn", "4e", 0, 0, 0.3919], ["Al", "2d", 0, 0.5, 0.75]], "relaxed_in": "r²SCAN", "before_relaxation": {"source": "a calculated one from the Alexandria database", "space_group": "I-4m2", "cell": {"a": 4.271, "c": 11.529}, "sites": [["Ca", "2a", 0, 0, 0], ["Mg", "2c", 0, 0.5, 0.25], ["Zn", "4e", 0, 0, 0.3923], ["Al", "2d", 0, 0.5, 0.75]]}}, "values": {"formation_energy_eV_per_atom": -0.245, "energy_above_hull_meV_per_atom": 23, "cohesive_energy_eV_per_atom": 2.31, "band_gap_eV": 0.0, "states_at_fermi_level_per_eV_per_atom": 0.46, "unenhanced_sommerfeld_coefficient_mJ_per_K2_per_mol_of_atoms": 1.08, "density_g_per_cm3": 3.59, "volume_Å3_per_atom": 20.57, "magnetic_order": "none", "dimensions_of_bonding": 3, "is_polar": false, "nearest_neighbours_Å": {"Zn–Zn": 2.46, "Mg–Zn": 2.67, "Zn–Al": 2.67, "Ca–Zn": 3.25}, "neighbours": {"Ca": "8 Zn at 3.25 Å, 4 Mg at 3.55 Å and 4 Al at 3.55 Å", "Mg": "4 Zn at 2.67 Å, 4 Al at 3.01 Å and 4 Ca at 3.55 Å [distorted cuboctahedron]", "Zn": "1 Zn at 2.46 Å, 2 Mg at 2.67 Å, 2 Al at 2.67 Å and 4 Ca at 3.25 Å", "Al": "4 Zn at 2.67 Å, 4 Mg at 3.01 Å and 4 Ca at 3.55 Å [distorted cuboctahedron]"}, "lowest_mixture_of_other_formulas": [{"formula": "CaZn2Al2", "space_group": "I4/mmm", "share_of_atoms": 0.5, "formation_energy_eV_per_atom": -0.338, "structure_is_from": "the Materials Project"}, {"formula": "CaMg2Zn", "space_group": "Cmcm", "share_of_atoms": 0.3, "formation_energy_eV_per_atom": -0.175, "structure_is_from": "OQMD"}, {"formula": "CaMgZn5", "space_group": "Pnma", "share_of_atoms": 0.175, "formation_energy_eV_per_atom": -0.263, "structure_is_from": "Alexandria"}, {"formula": "Mg", "share_of_atoms": 0.025}], "energy_above_that_mixture_meV_per_atom": 23}, "notes_on_the_results": {"notes": ["The formation energy is relative to fcc Ca, hcp Mg, hcp Zn and fcc Al.", "No lower state came from starting with parallel spins."]}, "run_times": {"relaxation_and_ground_state": ["The learned potential PET-MAD, first guess at the structure, which DFT may not use (5 atoms): 10 s on 4 vCPUs (AMD EPYC).", "r²SCAN single point, 5 runs (5 atoms): from 7 s (288 k-points, light settings) to 11 s (864 k-points) on 4 vCPUs (AMD EPYC), summing to 44 s.", "r²SCAN relaxation, 2 runs (5 atoms): 11 s (400 k-points, 4 steps) and 15 s (864 k-points, 5 steps) on 4 vCPUs (AMD EPYC).", "r²SCAN single point with band energies (5 atoms, 512 k-points, bands at 187 k-points): 21 s on 4 vCPUs (AMD EPYC).", "Together these used 6.7 vCPU-minutes."]}}